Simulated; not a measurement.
{"series": "adsorption of a growth species, as the face changes (reaction: P₂(g) → P₂*; crystal: GaP; cover: none)", "what_changes": "the face", "about": "These values are gathered from the members' own records, and the series may have further members that aren't given here. A pair of members is compared in the methods that have both. The methods disagree on it if two put it in opposite orders, each by more than any stated margin, and it's otherwise too close to tell if one is within that margin. Signs are counted likewise. A percentage is null where the mean size is within the margin. Agreement between methods doesn't show that they're right.", "quantities": [{"quantity": "the adsorption energy, in eV", "methods_and_checks": ["Plane-wave PAW DFT on slabs in VASP 6.6.1, with no zero-point terms. A learned potential proposed the structures, r²SCAN+rVV10 converged them, and any other method is a single point on those. This sort of step hasn't been checked against measurements. Where 17 of our saddles' energies from the gas were set against experiments, mostly for small molecules on silicon and metals, r²SCAN+rVV10 was off by 0.38 eV on average (70% of their mean size), and too low in 16. On the same structures the error was 0.30 eV (55%) in rev-vdW-DF2, 0.28 eV (51%) in RPBE. These checks, and any counts of repeated searches, are from calculations in our DFT code, another code. On our DFT code's structures for 81 cases, VASP's barriers and energies differed from that code's by a mean 0.016 eV in r²SCAN+rVV10 (1.4% of their mean size), by 0.009 eV or less in HSE06-D3(BJ) and RPBE (under 1%), and by 0.031 eV in rev-vdW-DF2 (3%). In the 38 quickest of 64 cases that were repeated whole, r²SCAN+rVV10's values differed by a median 0.013 eV (1%). But three of those searches ended with another path or site, and had values up to fourfold, or 1.5 eV, apart. RPBE has no dispersion term, so can put a state that dispersion binds, as it does a large adsorbed molecule, far too high. The methods' agreement is therefore also counted without it."], "members": [{"member": "(001)-2×4 with mixed dimers", "note": "Its own record lists a doubt. It opens a bond of the surface's as it binds.", "r²SCAN+rVV10": -3.54, "HSE06-D3(BJ)": -3.84, "rev-vdW-DF2": -3.11, "RPBE": -2.42}, {"member": "(110)", "note": "Its own record lists a doubt. It opens a bond of the surface's as it binds.", "r²SCAN+rVV10": -1.31, "HSE06-D3(BJ)": -1.59, "rev-vdW-DF2": -1.31, "RPBE": -0.59}], "agreement": {"margin": 0.03, "all methods but RPBE": {"on_each_member's_sign": {"agree": 2, "disagree": 0}, "on_each_pair's_order": {"agree": 1, "disagree": 0}}, "all methods": {"on_each_member's_sign": {"agree": 2, "disagree": 0}, "on_each_pair's_order": {"agree": 1, "disagree": 0}}, "HSE06-D3(BJ) against r²SCAN+rVV10": {"on_each_member's_sign": {"agree": 2, "disagree": 0}, "on_each_pair's_order": {"agree": 1, "disagree": 0}, "mean_difference": -0.29, "mean_absolute_difference_as_percent_of_the_mean_size": 12.0, "mean_absolute_difference_in_changes_between_members_as_percent_of_their_mean_size": 0.9}, "rev-vdW-DF2 against r²SCAN+rVV10": {"on_each_member's_sign": {"agree": 2, "disagree": 0}, "on_each_pair's_order": {"agree": 1, "disagree": 0}, "mean_difference": 0.215, "mean_absolute_difference_as_percent_of_the_mean_size": 8.9, "mean_absolute_difference_in_changes_between_members_as_percent_of_their_mean_size": 19.3}, "RPBE against r²SCAN+rVV10": {"on_each_member's_sign": {"agree": 2, "disagree": 0}, "on_each_pair's_order": {"agree": 1, "disagree": 0}, "mean_difference": 0.92, "mean_absolute_difference_as_percent_of_the_mean_size": 37.9, "mean_absolute_difference_in_changes_between_members_as_percent_of_their_mean_size": 17.9}}}]}